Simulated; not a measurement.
{"formula": "PbTe", "space_group": "Fm-3m", "property": "relaxed structure and ground state", "method": {"name": "PBEsol", "program": "VASP 6.6.1", "in_general": "The crystal is relaxed with density functional theory in VASP, a plane-wave PAW code, using PBEsol, a GGA functional, with spin. DFT starts from a learned potential's guess (PET-MAD or PET-OMat) where that lies near the starting structure, and from the starting structure too where the guess goes far. A few collinear magnetic orders are tried wherever a moment survives, and the relaxation keeps the starting symmetry unless such an order lowers it. All this is at 0 K, for perfectly ordered crystals, without zero-point energy, spin–orbit coupling, a Hubbard U or long-range dispersion forces. VASP gives the energies, forces and stresses, and our own optimiser moves the atoms and the cell, with the stress corrected for the finite cutoff.", "caveats": ["Spin–orbit coupling, which is left out, may narrow or close this gap. In our tests on 186 insulators with lead, pooled over methods from PBE and r²SCAN to hybrids and G₀W₀, it took 0.3 eV off the gap in the median, and up to 1.4."]}, "values": {"volume_Å3_per_atom": 33.45, "density_g_per_cm3": 8.31, "formation_energy_eV_per_atom": -0.365, "band_gap_eV": 0.65, "least_direct_gap_eV": 0.65, "magnetic_order": "none"}, "structure": {"cell": {"a": 6.444}, "sites": [["Pb", "4a", 0, 0, 0], ["Te", "4b", 0.5, 0.5, 0.5]], "relaxed_in": "PBEsol", "starting_structure": "a measured one from the Crystallography Open Database", "before_relaxation": {"space_group": "Fm-3m", "cell": {"a": 6.454}, "sites": [["Pb", "4a", 0, 0, 0], ["Te", "4b", 0.5, 0.5, 0.5]]}}, "measured": ["Measured at 298 K: a = 6.454 Å (Noda et al., Acta Crystallographica C, 1987; COD 9011358). The relaxed volume is 0.5% smaller."], "notes_on_the_results": {"notes": ["Relaxed PbTe: space group Fm-3m, 2 atoms in the primitive cell, 33.45 Å³ per atom, 8.31 g/cm³", "Neighbours: Pb has 6 Te at 3.22 Å [PbTe₆ octahedron]. Te has 6 Pb at 3.22 Å.", "Formation energy: −0.365 eV per atom, from fcc Pb (space group Fm-3m) and trigonal Te (space group P3_121).", "Magnetism: no moments survive from a start with parallel spins.", "Band gap (PBEsol): 0.65 eV, direct, at L. Spin–orbit coupling, which is left out, may narrow or close this gap. In our tests on 186 insulators with lead, pooled over methods from PBE and r²SCAN to hybrids and G₀W₀, it took 0.3 eV off the gap in the median, and up to 1.4."]}, "run_times": {"this_calculation": ["VASP, PBEsol single point, 2 runs (2 atoms): 7 s (7×7×7 k-mesh) and 11 s (4×4×4 k-mesh, spin-polarised, light settings) on 16 vCPUs (AMD EPYC).", "The learned potential PET-OMat, finite-difference Hessian to precondition DFT's relaxation (2 atoms): 13 s on 4 vCPUs (AMD EPYC).", "VASP, PBEsol relaxation (2 atoms, 5×5×5 k-mesh, 4 steps): 39 s on 16 vCPUs (Intel Xeon).", "VASP, PBEsol single point with band energies (2 atoms, 7×7×7 k-mesh, bands at 84 k-points): 19 s on 16 vCPUs (AMD EPYC).", "Together these used 21 vCPU-minutes."]}}